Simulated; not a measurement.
{"formula": "Sc8CuC4", "space_group": "I4/m", "property": "orbital make-up of the electronic states", "method": {"name": "r²SCAN, with Löwdin's projections of the states", "program": "our DFT code", "known_error": "In our tests on 61 crystals, our DFT code and VASP agreed within 0.05 eV on a centre and 1 point on a share nine times in ten, but another choice of orbitals often changes a share by 10 to 60% of itself, and typically moves a centre by 0.1 eV, or by 0.3 for an early metal's d and 0.7 for a metal's p."}, "notes": ["Our DFT code projects the states on free atoms' orbitals, made orthogonal by Löwdin's method, and our own script averages over energy, so counts and shares are approximate.", "A shell's centre is the mean energy of the middle 80% of its filled states, over all its element's atoms, and its marks are the means around their 10% and 90% points. Its count includes its share of the bonds, so a formally empty shell has one too.", "Energies are from the Fermi level, and states are counted down to −12 eV, or −17 for Sc 3d and C 2p. A shell may have gaps between its marks, so its centre is a mean and needn't be a level. Weight in a distant band can pull a mark far out, and the centre too.", "Densities of states are of both spins, and are converged to about 5%, except beside narrow peaks and in dips. Those at the Fermi level are averaged over about 0.1 eV, so beside a steep edge they take in its tail.", "The rest of the states lies in shells that aren't named, such as most elements' outer s, or in no orbital, as between the atoms. Most metals' empty p shells aren't projected on, so their neighbours' counts and shares take in part of that weight.", "The d shell of Sc is wide enough to take in part of the neighbours' states, so its weight in the filled states and at the Fermi level can be too high."], "structure": {"cell": {"a": 11.379, "c": 3.377}, "sites": [["Sc", "8h", 0.0448, 0.3405, 0], ["Sc", "8h", 0.3161, 0.3543, 0], ["Cu", "2a", 0, 0, 0], ["C", "8h", 0.1532, 0.6758, 0]], "relaxed_in": "r²SCAN", "starting_structure": "a calculated one from the Alexandria database"}, "values": {"filled_shells": {"Sc 3d": {"electrons_per_atom": 1.7, "centre_eV": -2.04, "lower_mark_eV": null, "upper_mark_eV": -0.3}, "Cu 3d": {"electrons_per_atom": 9.7, "centre_eV": -2.53, "lower_mark_eV": -2.8, "upper_mark_eV": -2.3}, "C 2p": {"electrons_per_atom": 3.5, "centre_eV": -2.54, "lower_mark_eV": -3.8, "upper_mark_eV": -1.5}}, "states_at_the_fermi_level_per_eV_per_atom": 0.49, "mean_states_per_eV_per_atom_in_ranges_from_the_fermi_level": {"−1.5 to 0 eV": 0.39, "−0.3 to 0 eV": 0.37, "0 to 0.3 eV": 1.0, "0 to 1.5 eV": 0.7}, "shares_at_the_fermi_level_percent": {"Sc 3d": 82, "C 2p": 3, "Cu 3d": 1, "the rest": 14}, "states_at_the_fermi_level_per_eV_per_atom_of_its_element": {"Sc 3d": 0.66, "Cu 3d": 0.07, "C 2p": 0.047}}, "ground_state": {"method": "r²SCAN", "program": "our DFT code", "energy_above_hull_meV_per_atom": 106, "magnetic_order": "none"}, "notes_on_the_results": {"notes": ["Part of Sc 3d lies far down, among the s bands, which pull its lower mark down to −6.4 eV, so that isn't given as a value.", "Within 1.5 eV of the Fermi level the density of states, per eV and atom and averaged over about 0.1 eV, is highest (1.12) at +0.20 eV. It stays above half of that from +0.03 to +0.72 eV. Within 1.5 eV of the Fermi level it is lowest (0.17) at −1.30 eV."]}, "run_times": {"this_property": ["Our DFT code, r²SCAN single point with density of states (13 atoms, 11×11×11 k-mesh, 20×20×20 k-mesh for the density of states): 1.8 min on 16 vCPUs (AMD EPYC)."]}}